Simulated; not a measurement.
{"formula": "Cs2AgVS4", "space_group": "Fddd", "property": "band gap under pressure", "method": {"name": "r²SCAN+rVV10, from cells of slightly less and more volume with the shape and atoms relaxed, at 0 K", "program": "dft", "known_error": "In our tests of r²SCAN on nine mostly stiff crystals without moments, the gap's dE/d ln V was on average 1.0 eV from the measured one and its dE/dP 7 meV per GPa, though a soft crystal's error per GPa can be many times that."}, "notes": ["The remaining notes are on the crystal's structure and ground state.", "r²SCAN+rVV10 puts Cu's and Ag's filled d levels too high, so such a compound's gap is typically 0.6 to 1.1 eV too narrow, and can close."], "caution": "Some of these results are doubtful; see the notes after them.", "structure": {"origin_choice": 2, "cell": {"a": 5.812, "b": 13.916, "c": 23.981}, "sites": [["Cs", "16g", 0.125, 0.125, 0.4448], ["Ag", "8a", 0.125, 0.125, 0.125], ["V", "8b", 0.125, 0.125, 0.625], ["S", "32h", 0.0799, 0.2823, 0.9283]], "relaxed_in": "r²SCAN+rVV10", "starting_structure": "a measured one from the Crystallography Open Database"}, "values": {"gap_slope_with_pressure_meV_per_GPa": 21.9, "gap_slope_with_log_volume_eV": -0.42, "least_direct_gap_slope_with_log_volume_eV": -0.17, "hydrostatic_bulk_modulus_GPa": 19.2}, "ground_state": {"method": "r²SCAN+rVV10", "program": "dft", "energy_above_hull_meV_per_atom": 0, "band_gap_eV": 1.61, "magnetic_order": "none"}, "notes_on_the_results": {"notes": ["With 2% less and more volume (steps of 0.02 in ln V), and the shape and atoms relaxed, the pressure changes by +0.41 and −0.36 GPa, which is a bulk modulus of 19.2 GPa. Each 1% of volume changes a by 0.16%, b by 0.37% and c by 0.47%.", "The r²SCAN+rVV10 gap changes by +9 meV when squeezed and by −8 meV when stretched, so dE/d ln V is −0.42 eV and dE/dP is 21.9 meV per GPa.", "The least direct gap changes by +4 meV when squeezed and by −3 meV when stretched, so its dE/d ln V is −0.17 eV and its dE/dP is 8.8 meV per GPa.", "A slope of under 1 eV in the volume is within the method's error, so even its sign is unsure."]}, "run_times": {"this_property": ["r²SCAN+rVV10 relaxation in a fixed cell, 6 runs (16 atoms, 80 k-points): from 12 s (1 step) to 21 s (3 steps) on 16 vCPUs (AMD EPYC), summing to 1.8 min.", "r²SCAN+rVV10 single point with band energies, 3 runs (16 atoms, 20 k-points): from 9 s (bands at 23 k-points) to 13 s (bands at 24 k-points) on 16 vCPUs (AMD EPYC), summing to 34 s.", "Together these used 38 vCPU-minutes."]}}